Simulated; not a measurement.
{"formula": "CoPd6Pt", "space_group": "C2/m", "property": "plasma frequency and Fermi velocity", "method": {"name": "r²SCAN", "program": "The DFT code and BoltzTraP2 26.3.1", "known_error": "In our tests on 28 metals, its plasma frequencies missed the measured ones by 13% in the median and were mostly too high, most of all in the magnets Fe and FeSn, at 1.7 and 2.6 times the measured."}, "notes": ["BoltzTraP2 interpolated the bands from 10918 irreducible k-points. The sums over the Fermi surface are at 300 K, without spin–orbit coupling. The plasma frequency is Drude's, unscreened. All electrons are taken to have one mean free path λ, which isn't calculated. Correlations that make electrons heavier are left out.", "These are the figures of the magnetic order that is given, and can change much with that order.", "The remaining notes are on the crystal's structure and ground state.", "r²SCAN puts the magnetic metals Cr, Fe and Co too low in energy beside many of their compounds, so one that has been made can seem unstable, most of all where that element is among its competing phases.", "r²SCAN can give a metal moments that are too large, or that the real one lacks, and can choose the wrong order."], "values": {"plasma_frequency_eV": 4.4, "rms_fermi_velocity_1e5_m_per_s": 3.08, "resistivity_times_mean_free_path_1e-16_ohm_m2": 10.2, "lowest_plasma_frequency_eV": 4.15, "highest_plasma_frequency_eV": 4.57, "resistivity_times_mean_free_path_along_best_axis_1e-16_ohm_m2": 9.55, "resistivity_times_mean_free_path_along_worst_axis_1e-16_ohm_m2": 11.4, "spin_polarisation_of_current_percent": 22}, "structure": {"cell": {"a": 8.679, "b": 3.888, "c": 7.755, "beta": 116.57}, "sites": [["Co", "2a", 0, 0, 0], ["Pd", "4i", 0.2484, 0, 0.3702], ["Pd", "4i", 0.2505, 0, 0.8782], ["Pd", "4i", 0.4993, 0, 0.7566], ["Pt", "2c", 0, 0, 0.5]], "relaxed_in": "r²SCAN", "starting_structure": "a calculated one from the Alexandria database"}, "ground_state": {"method": "r²SCAN", "program": "dft", "energy_above_hull_meV_per_atom": 28, "magnetic_order": "ferromagnetic"}, "notes_on_the_results": {"notes": ["The plasma frequency is 4.57 eV along b, 4.45 at 13° from [10−1] and 4.15 at 6° from [101], with a root mean square of 4.40.", "The resistivity times λ is 9.55 × 10⁻¹⁶ Ω m² along b, 9.96 at 12° from c and 11.4 at 12° from the normal to the bc plane, with a harmonic mean of 10.2.", "The mean plasma frequency is 3.43 eV for the majority spin and 2.75 eV for the minority spin, which add in squares. In these sums the two spins have 0.26 and 0.88 states per eV and atom, with root-mean-square velocities of 5.04 and 2.19 × 10⁵ m/s. With one relaxation time, the current's spin polarisation is 22%, in favour of the majority spin."]}, "run_times": {"this_property": ["r²SCAN single point with band energies, 43 runs (8 atoms, 810 k-points, spin-polarised): from 32 s (bands at 414 k-points) to 57 s (bands at 454 k-points) on 16 vCPUs (AMD EPYC), summing to 29 min.", "BoltzTraP2, band interpolation and Boltzmann transport, 3 runs (8 atoms): from 18 s (17 bands, 163 irreducible k-points) to 35 s (18 bands, 1,363 irreducible k-points) on 4 vCPUs (AMD EPYC), summing to 78 s.", "BoltzTraP2, band interpolation and Boltzmann transport, 2 runs (8 atoms, 19 bands): 56 s (3,727 irreducible k-points) and 5.7 min (10,918 irreducible k-points) on 32 vCPUs (Intel Xeon).", "Together these used 11 vCPU-hours."]}}